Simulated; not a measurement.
{"formula": "RbLuCoO3", "space_group": "Cmcm", "property": "magnetic ordering temperature, exchange couplings and magnons", "method": {"name": "r²SCAN+U (U = 2.3 eV on Co) fit to collinear orders' energies, with a classical Monte Carlo", "program": "The DFT code and UppASD 6.0.2", "known_error": "On oxides and fluorides with a U it was mostly too low, and came within a quarter of the measured ordering temperature for 7 of 9 in our first test but only 1 of 11 in a second, where it gave 0.1 to 2 times the measured one, and it was far too high for a ferromagnetic iodide."}, "notes": ["The couplings are from the energies of collinear orders, with the relaxed crystal held. 14 runs were made, in cells of up to 24 atoms. The k-meshes have 24 to 81 points.", "The Curie–Weiss temperature is much rougher than an ordering temperature, and can have the wrong sign where couplings compete.", "A coupling's neighbours are the number of such pairs that an atom of its first site has, on average.", "With the same couplings, quantum spins S would have mean-field and Curie–Weiss temperatures (S + 1)/S times as large as these classical ones.", "With a U the couplings and magnons may still be too strong. Classical spins order too low, which can hide that in the temperature.", "The remaining notes are on the crystal's structure and ground state.", "In our tests on oxides, the gap in r²SCAN with a U missed measured ones by 0.5 eV on average, and was about as often too wide as too narrow.", "r²SCAN+U can choose the wrong magnetic order, or give one to a crystal that really has none."], "caution": "Some of these results are doubtful; see the notes after them.", "structure": {"cell": {"a": 3.468, "b": 12.748, "c": 8.961}, "sites": [["Rb", "4c", 0, 0.28, 0.25], ["Lu", "4a", 0, 0, 0], ["Co", "4c", 0, 0.5538, 0.25], ["O", "4c", 0, 0.97, 0.25], ["O", "8f", 0, 0.3935, 0.5496]], "relaxed_in": "r²SCAN+U (U = 2.3 eV on Co)", "starting_structure": "a calculated one from the Open Quantum Materials Database"}, "values": {"neel_temperature_K": 11, "mean_field_temperature_K": 40, "curie_weiss_temperature_K": -58, "model_keeps_the_order": true, "magnon_bandwidth_meV": 7.0, "fastest_magnon_speed_km_per_s": 3.2, "mean_spins_with_what_they_induce_μB": {"Co": 3.0}, "chief_couplings": [{"pair": "Co–Co", "distance_Å": 3.47, "neighbours": 2, "spins": "opposed", "J_meV": -4.5}, {"pair": "Co–Co", "distance_Å": 4.69, "neighbours": 2, "spins": "opposed", "J_meV": -1.87}, {"pair": "Co–Co", "distance_Å": 5.83, "neighbours": 4, "spins": "parallel", "J_meV": -0.57}, {"pair": "Co–Co", "distance_Å": 6.61, "neighbours": 4, "spins": "half opposed", "J_meV": -0.01}, {"pair": "Co–Co", "distance_Å": 6.93, "neighbours": 4, "spins": "half opposed", "J_meV": 0.01}]}, "ground_state": {"method": "r²SCAN+U", "program": "dft", "energy_above_hull_meV_per_atom": 68, "magnetic_order": "antiferromagnetic"}, "notes_on_the_results": {"notes": ["They are fitted to E = −Σ J e·e over pairs of unit vectors, so a positive J favours parallel spins. There are 5 couplings, out to 6.9 Å, which take in those of longer bonds. The fit has no separate term for one bond within that reach, at 6.94 Å, so its coupling is either missing or taken in by others. The fit misses the energies by 0.01 meV per spin, where those energies span 13 meV per spin.", "All of one atom's couplings add up to: Co +10.5 meV. In such a sum each counts as positive where it favours this order. In the model, parallel spins lie 13 meV per spin above this order, with the structure held.", "In the model this order is stable against every small turn, so no spiral, canting or other order lies lower.", "In one direction its order has next to no stiffness, since its layers or chains are hardly coupled or since couplings cancel, and a lone layer or chain of such spins never quite orders. So the Monte Carlo's figure is only an estimate: the temperature at which the order spreads across the finite sample that was simulated, or across one of its layers. Whether and where the real crystal orders would depend on its anisotropy and on quantum fluctuations, which are left out.", "The magnons are from linear spin-wave theory without anisotropy. The long waves' speed in the slowest direction couldn't be settled."]}, "run_times": {"this_property": ["r²SCAN+U single point, 10 runs (spin-polarised): from 37 s (12 atoms, 81 k-points) to 95 s (24 atoms, 40 k-points) on 4 vCPUs (Intel Xeon), summing to 10 min.", "r²SCAN+U single point, 4 runs (24 atoms, spin-polarised): from 13 s to 26 s (both of those: 40 k-points) on 16 vCPUs (Intel Xeon), summing to 80 s.", "UppASD, classical Heisenberg Monte Carlo temperature scan with the model's ground state and spin waves (4 spins and 32 couplings per cell, supercells of some thousands of spins): 56 s on 16 vCPUs (AMD EPYC).", "Together these used 77 vCPU-minutes."]}}